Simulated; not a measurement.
{"formula": "Lu(OH)Se", "space_group": "P2_1/m", "property": "elastic stiffness", "method": {"name": "r²SCAN, from the stresses under strains of about 1% with the atoms relaxed, at 0 K", "program": "dft", "known_error": "In our tests of r²SCAN on semiconductors and insulators without moments, the bulk modulus was typically 6% from the measured one (167 crystals), and the shear modulus 4%, mostly too high (57)."}, "notes": ["The constants are the independent ones, in Voigt's notation, with x along a and y in the plane of a and b.", "The first three moduli are a polycrystal's, as Hill's means of Reuss's and Voigt's bounds, and they give the sound speeds and the Debye temperature. The hydrostatic bulk modulus is a single crystal's, in the limit of zero pressure. The minimum conductivity is Cahill's estimate of what vibrations alone would carry in the same solid fully disordered, at high temperature, and isn't the crystal's.", "An elastically stable crystal can still have unstable vibrations.", "The remaining notes are on the crystal's structure and ground state.", "The gap in r²SCAN is typically 20 to 30% too narrow, by our tests."], "structure": {"cell": {"a": 5.596, "b": 3.924, "c": 6.328, "beta": 114.18}, "sites": [["Lu", "2e", 0.1454, 0.25, 0.2781], ["O", "2e", 0.8327, 0.25, 0.9041], ["H", "2e", 0.6544, 0.25, 0.8935], ["Se", "2e", 0.6866, 0.25, 0.3541]], "relaxed_in": "r²SCAN", "starting_structure": "a calculated one, made by putting other elements into a structure from the Materials Project or the Crystallography Open Database and relaxing it with the learned potential PET-OMat"}, "values": {"bulk_modulus_GPa": 72.2, "shear_modulus_GPa": 32.3, "young_modulus_GPa": 84.4, "poisson_ratio": 0.31, "elastically_stable": true, "elastic_constants_GPa": {"C11": 157, "C12": 44.6, "C13": 49.8, "C22": 125, "C23": 38.4, "C33": 111, "C44": 30.6, "C55": 36.5, "C66": 28.5, "C15": 3.6, "C25": 7.7, "C35": -3.2, "C46": 17.0}, "density_g_per_cm3": 7.1, "hydrostatic_bulk_modulus_GPa": 71.2, "bulk_modulus_bounds_GPa": [71.2, 73.3], "shear_modulus_bounds_GPa": [28.2, 36.5], "universal_anisotropy_index": 1.5, "bulk_over_shear_modulus": 2.23, "young_moduli_along_x_y_z_GPa": [128, 104, 89.6], "linear_compressibilities_along_x_y_z_per_TPa": [3.08, 5.18, 5.78], "longitudinal_sound_speed_km_per_s": 4.03, "transverse_sound_speed_km_per_s": 2.13, "mean_sound_speed_km_per_s": 2.39, "debye_temperature_K": 283, "minimum_lattice_thermal_conductivity_W_per_m_K": 0.73}, "ground_state": {"method": "r²SCAN", "program": "dft", "energy_above_hull_meV_per_atom": 0, "magnetic_order": "none"}, "run_times": {"this_property": ["r²SCAN relaxation in a fixed cell for the elastic constants, 9 runs (8 atoms, 144 k-points): from 10 s to 24 s (both of those: 5 steps) on 16 vCPUs (Intel Xeon), summing to 2.3 min."]}}